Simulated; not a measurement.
{"formula": "Y2PoS2", "space_group": "P-3m1", "property": "spin–orbit splittings at the band edges", "method": {"name": "r²SCAN with spin–orbit coupling", "program": "dft", "known_error": "In our tests on 11 semiconductors with no atom heavier than tellurium, r²SCAN's split-off energies were typically 5% under the measured ones (in Carrier and Wei, arXiv:cond-mat/0403409), while its gaps are usually too narrow, and its spin splittings have had only one test against measurement (Sakano et al., arXiv:1205.3005)."}, "notes": ["The bands, and so the gap, were made self-consistent with spin–orbit coupling, with no atom moved.", "The crystal has an inversion, which with time reversal keeps every level twofold, so no band's spins are split.", "The remaining notes are on the crystal's structure and ground state.", "Nearly all the compounds of Po from which the hull is built are copies of like elements' compounds, so a missing competing phase is likelier than usual.", "Without spin–orbit coupling, the gap in r²SCAN+rVV10 of a compound of Pb, Bi or Po can be far wider than the real one, as it is in PbTe and Bi₂Te₃.", "With spin–orbit coupling a gap in r²SCAN+rVV10 is usually too narrow, so it needn't be nearer the real one than the gap without."], "structure": {"cell": {"a": 4.496, "c": 7.737}, "sites": [["Y", "2d", "1/3", "2/3", 0.2745], ["Po", "1a", 0, 0, 0], ["S", "2d", "1/3", "2/3", 0.634]], "relaxed_in": "r²SCAN+rVV10", "starting_structure": "a guess, made by putting other elements into another crystal's structure, with its cell estimated from like compounds, by learned potentials and a fit to DFT's volumes"}, "values": {"r²SCAN_gap_without_the_coupling_eV": 1.69, "r²SCAN_gap_with_the_coupling_eV": 1.09, "valence_top_at": "A", "conduction_bottom_at": "K", "valence_split_off_energy_eV": 1.74, "valence_spin_splitting_meV": 0, "valence_spin_splitting_coefficient_α_eV_Å": 0, "conduction_spin_splitting_meV": 0, "conduction_spin_splitting_coefficient_α_eV_Å": 0}, "ground_state": {"method": "r²SCAN+rVV10", "program": "dft", "energy_above_hull_meV_per_atom": 15, "magnetic_order": "none"}, "notes_on_the_results": {"notes": ["Without the coupling, the valence edge at Γ has three levels within 61 meV. With it, the second pair of levels there lies 167 meV lower than the first, and the third 1.82 eV lower. That fits one threefold level which the crystal field has split, with a split-off energy of 1.74 eV, though the levels' orbitals weren't examined.", "Without the coupling, the conduction edge isn't a threefold level that lies clear of the other bands, so it gets no split-off energy."]}, "run_times": {"this_property": ["r²SCAN single point, 2 runs (5 atoms): 4 s (75 k-points) and 8 s (375 k-points) on 4 vCPUs (Intel Xeon).", "r²SCAN single point with band energies, 4 runs (5 atoms, 75 k-points): from 3 s (bands at 11 k-points) to 9 s (bands at 69 k-points) on 4 vCPUs (Intel Xeon), summing to 18 s.", "r²SCAN+SOC single point with band energies (5 atoms, 75 k-points, with a search for the band edges over many further k-points): 25 s on 16 vCPUs (Intel Xeon).", "Together these used 8.7 vCPU-minutes."]}}